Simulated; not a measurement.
{"formula": "K2Pb(OH)6", "space_group": "R-3", "property": "Seebeck coefficient against doping and temperature", "of": {"carriers": "electrons"}, "method": {"name": "Boltzmann equation at a constant relaxation time, on HSE06's bands with spin–orbit coupling, as our own script fitted them to its levels and r²SCAN's", "program": "The DFT code and BoltzTraP2 26.3.1", "known_error": "In our only tests with gaps over 1 eV in r²SCAN, on three oxides and TiCoSb, whose gaps reach 2.2 eV, it fell short of all 14 measured coefficients, typically by a third."}, "notes": ["BoltzTraP2 interpolated the bands from 178 k-points that symmetry leaves distinct, and misses further points near the edges by about 1 meV.", "Each mass is that of one parabolic band with as many electrons and the same conductivity or Seebeck coefficient.", "The values without an axis are for grains of all orientations side by side.", "While one sign of carrier conducts, the coefficient depends on how the relaxation time changes with energy, and not on its length. The second set of values has scattering in proportion to the density of states, which in doped crystals missed measurements by more, nearly always falling short, and sometimes had the wrong sign.", "The highest power factor is sought among the dopings of 10¹⁷ to 10²¹ per cm³ that give the coefficient the carriers' own sign, and leave the Fermi level within 0.5 eV of the gap.", "Doping only moves the Fermi level in the static crystal's bands, which is crude at 10²¹ per cm³. Phonon drag and polarons are left out, and whether the crystal can be so doped or so heated isn't calculated.", "The remaining notes are on the crystal's structure and ground state.", "The gap in r²SCAN is typically 20 to 30% too narrow, by our tests."], "caution": "Some of these results are doubtful; see the notes after them.", "structure": {"cell": {"a": 6.641, "c": 12.839}, "sites": [["K", "6c", 0, 0, 0.2875], ["Pb", "3a", 0, 0, 0], ["O", "18f", 0.0293, 0.4472, 0.762], ["H", "18f", 0.0018, 0.449, 0.1953]], "relaxed_in": "r²SCAN", "starting_structure": "a calculated one from the Materials Project"}, "values": {"net_doping_per_cm3": [1e+18, 1e+19, 1e+20, 1e+21], "seebeck_coefficient_microvolt_per_K": {"300 K": [-402, -212, -68, null], "600 K": [-493, -298, -124, null], "900 K": [-547, -350, -167, null]}, "seebeck_coefficient_with_scattering_by_density_of_states_microvolt_per_K": {"300 K": [-352, -168, -42, null], "600 K": [-442, -248, -84, null], "900 K": [-494, -297, -119, null]}, "seebeck_coefficient_by_axis_microvolt_per_K": {"a": {"300 K": [-402, -212, -68, null], "600 K": [-492, -297, -123, null], "900 K": [-546, -349, -166, null]}, "c": {"300 K": [-403, -212, -69, null], "600 K": [-494, -299, -125, null], "900 K": [-549, -352, -168, null]}}, "conductivity_over_relaxation_time_1e18_per_ohm_m_s": {"300 K": [0.056, 0.56, 5.2, null], "600 K": [0.054, 0.53, 5.1, null], "900 K": [0.051, 0.51, 4.9, null]}, "conductivity_over_relaxation_time_by_axis_1e18_per_ohm_m_s": {"a": {"300 K": [0.053, 0.53, 4.9, null], "600 K": [0.051, 0.5, 4.8, null], "900 K": [0.048, 0.48, 4.6, null]}, "c": {"300 K": [0.062, 0.61, 5.8, null], "600 K": [0.059, 0.59, 5.7, null], "900 K": [0.057, 0.57, 5.5, null]}}, "fermi_level_above_the_conduction_band_bottom_eV": {"300 K": [-0.06, 0.01, 0.15, null], "600 K": [-0.17, -0.04, 0.13, null], "900 K": [-0.3, -0.12, 0.11, null]}, "conductivity_mass_in_electron_masses": {"300 K": [0.5, 0.51, 0.54, null], "600 K": [0.53, 0.53, 0.55, null], "900 K": [0.55, 0.55, 0.57, null]}, "seebeck_mass_in_electron_masses": {"300 K": [0.49, 0.49, 0.5, null], "600 K": [0.5, 0.5, 0.51, null], "900 K": [0.51, 0.51, 0.51, null]}, "highest_power_factor_over_relaxation_time_1e10_W_per_m_K2_s": {"300 K": 2.9, "600 K": 7.9, "900 K": 14}, "doping_at_that_power_factor_per_cm3": {"300 K": 3e+19, "600 K": 8e+19, "900 K": 1e+20}, "seebeck_coefficient_at_that_power_factor_microvolt_per_K": {"300 K": -129, "600 K": -136, "900 K": -140}, "gap_of_these_bands_eV": 3.8}, "ground_state": {"method": "r²SCAN", "program": "dft", "energy_above_hull_meV_per_atom": 0, "magnetic_order": "none"}, "notes_on_the_results": {"notes": ["The bands are r²SCAN's, corrected by a fit to HSE06's own levels at 54 k-points. Near the edges the fit misses a point that is left out of it by about 5 meV, on average.", "The bands have a gap of 3.80 eV, against a gap of 2.82 eV in r²SCAN with spin–orbit coupling.", "Within 0.3 eV of their bottom, the conduction bands have minima at Γ (one valley).", "A null Seebeck coefficient at one doping is where the Fermi level would lie over 0.5 eV beyond the gap, which wasn't calculated."]}, "run_times": {"this_property": ["r²SCAN+SOC single point with band energies, 5 runs (15 atoms, 4×4×4 k-mesh): from 6 s (bands at 6 k-points) to 11 s (bands at 86 k-points) on 16 vCPUs (AMD EPYC), summing to 46 s.", "Gaussian-process model of a hybrid's correction to the bands, 3 runs: 1 to 2 s each on 4 vCPUs (Intel Xeon), summing to 4 s.", "HSE06+SOC single point with band energies, 2 runs (15 atoms, 3×3×3 k-mesh, light settings): 76 s (bands at 20 k-points) and 1.7 min (bands at 28 k-points) on 16 vCPUs (AMD EPYC).", "BoltzTraP2, band interpolation and Boltzmann transport (15 atoms, 9 bands, 178 irreducible k-points): 6 s on 4 vCPUs (Intel Xeon).", "BoltzTraP2, band interpolation and search for valleys (15 atoms, 9 bands, 178 irreducible k-points): 3 s on 4 vCPUs (Intel Xeon).", "Together these used 60 vCPU-minutes."]}}